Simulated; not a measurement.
{"series": "CH2CH(CH2)O*, on the clean faces of conductors", "what_changes": "the face", "about": "These values are gathered from the members' own records, and the series may have further members that aren't given here. A pair of members is compared in the methods that have both. The methods disagree on it if two put it in opposite orders, each by more than any stated margin, and it's otherwise too close to tell if one is within that margin. Signs are counted likewise. A percentage is null where the mean size is within the margin. Agreement between methods doesn't show that they're right.", "quantities": [{"quantity": "the energy of 3 CH4(g) + H2O(g) → CH2CH(CH2)O* + 4.5 H2(g), in eV", "methods_and_checks": ["Plane-wave PAW DFT. rev-vdW-DF2 made the structures and vibrations, from starts that learned potentials proposed, and r²SCAN+rVV10, optB88-vdW and RPBE are single points on those structures. optB88-vdW is close kin to rev-vdW-DF2, so their agreement shows little, and RPBE has no dispersion, so it binds large fragments too weakly. A star marks what is adsorbed. Each fragment is alone in its cell on a clean face, where a film that grows is crowded and rough. Energies are electronic, with no zero-point energy unless they say so. Against 9 binding energies of H, O and small molecules on Ru, Rh and Ir, derived from measurements, the mean absolute error was 0.33 eV (29% of the mean size) in rev-vdW-DF2, 0.49 (43%) in r²SCAN+rVV10, 0.33 (29%) in optB88-vdW and 0.29 (25%) in RPBE. In rev-vdW-DF2, all of them were too strong. RPBE's error is mostly that of NH₃ and two alkanes, which it binds too weakly or not at all. In rev-vdW-DF2, 7 differences between them of over 0.2 eV (0.61 on average) were 25% off, and 100% had the right sign. So rev-vdW-DF2 missed our pass mark (0.2 eV and 25%, with differences under 50% off and 85% right in sign). Trends between faces are barely tested. No measured case had a halogen, a precursor or a large ligand, or was on Mo or a compound."], "members": [{"member": "Ir(100)", "rev-vdW-DF2": 1.78, "r²SCAN+rVV10": 1.85, "optB88-vdW": 1.76, "RPBE": 3.46}, {"member": "Ir(111)", "rev-vdW-DF2": 2.44, "r²SCAN+rVV10": 2.57, "optB88-vdW": 2.41, "RPBE": 4.05}, {"member": "Ir(211)", "rev-vdW-DF2": 2.05, "r²SCAN+rVV10": 2.21, "optB88-vdW": 2.01, "RPBE": 3.51}, {"member": "Mo(110)", "rev-vdW-DF2": 1.21, "r²SCAN+rVV10": 1.3, "optB88-vdW": 1.23, "RPBE": 2.97}, {"member": "Mo(111)", "rev-vdW-DF2": 1.51, "r²SCAN+rVV10": 1.66, "optB88-vdW": 1.44, "RPBE": 2.95}, {"member": "Mo(321)", "rev-vdW-DF2": 0.85, "r²SCAN+rVV10": 0.88, "optB88-vdW": 0.85, "RPBE": 2.39}, {"member": "Rh(100)", "rev-vdW-DF2": 2.36, "r²SCAN+rVV10": 2.46, "optB88-vdW": 2.31, "RPBE": 4.05}, {"member": "Rh(211)", "rev-vdW-DF2": 2.74, "r²SCAN+rVV10": 2.89, "optB88-vdW": 2.71, "RPBE": 4.33}], "agreement": {"margin": 0.05, "all methods but RPBE": {"on_each_member's_sign": {"agree": 8, "disagree": 0}, "on_each_pair's_order": {"agree": 28, "disagree": 0}}, "all methods": {"on_each_member's_sign": {"agree": 8, "disagree": 0}, "on_each_pair's_order": {"agree": 25, "disagree": 0, "too_close_to_tell": 3}}, "r²SCAN+rVV10 against rev-vdW-DF2": {"on_each_member's_sign": {"agree": 8, "disagree": 0}, "on_each_pair's_order": {"agree": 28, "disagree": 0}, "mean_difference": 0.11, "mean_absolute_difference_as_percent_of_the_mean_size": 5.9, "mean_absolute_difference_in_changes_between_members_as_percent_of_their_mean_size": 6.8}, "optB88-vdW against rev-vdW-DF2": {"on_each_member's_sign": {"agree": 8, "disagree": 0}, "on_each_pair's_order": {"agree": 28, "disagree": 0}, "mean_difference": -0.0275, "mean_absolute_difference_as_percent_of_the_mean_size": 1.7, "mean_absolute_difference_in_changes_between_members_as_percent_of_their_mean_size": 4.2}, "RPBE against rev-vdW-DF2": {"on_each_member's_sign": {"agree": 8, "disagree": 0}, "on_each_pair's_order": {"agree": 25, "disagree": 0, "too_close_to_tell": 3}, "mean_difference": 1.6, "mean_absolute_difference_as_percent_of_the_mean_size": 85.5, "mean_absolute_difference_in_changes_between_members_as_percent_of_their_mean_size": 17.3}}}]}